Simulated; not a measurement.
{"formula": "KAgSn2Cl6", "space_group": "P1", "property": "band gap", "method": {"name": "HSE06, without phonons or spin–orbit coupling, but for the values that name the coupling", "program": "dft", "known_error": "In our tests on 80 compounds of Cu or Ag, HSE06 missed the measured gap by 0.35 eV on average, and was usually too narrow."}, "notes": ["HSE06's band edges were sought on its k-mesh, at points where the ground state's bands lie at or near their edges, and where its own levels pointed to a narrower gap. So a place that symmetry doesn't fix is usually taken from those bands, and is only rough.", "The change that spin–orbit coupling makes to the gap is from HSE06 made self-consistent with it.", "If this is a halide perovskite, its gap with the coupling is far too narrow: in our tests by 0.5 eV with germanium, and in static cubic cells by 1.1 to 2.1 with tin and 1.5 with lead.", "Coordinates of k are in the reciprocal axes of the conventional cell."], "caution": "The crystal's structure or ground state is in some doubt; see the notes after the results.", "structure": {"cell": {"a": 6.336, "b": 8.142, "c": 6.573, "alpha": 91.6, "beta": 109.6, "gamma": 117.46}, "sites": [["K", "1a", 0, 0, 0], ["Ag", "1a", 0.0768, 0.5093, 0.5968], ["Sn", "1a", 0.4852, 0.2328, 0.6686], ["Sn", "1a", 0.4738, 0.702, 0.2488], ["Cl", "1a", 0.1861, 0.786, 0.3762], ["Cl", "1a", 0.4057, 0.8831, 0.9488], ["Cl", "1a", 0.5785, 0.575, 0.7708], ["Cl", "1a", 0.5709, 0.3189, 0.3217], ["Cl", "1a", 1.0578, 0.4049, 0.9869], ["Cl", "1a", 0.9989, 0.1332, 0.4912]], "relaxed_in": "r²SCAN+rVV10", "starting_structure": "a calculated one from the Alexandria database"}, "values": {"band_gap_eV": 3.76, "gap_type": "indirect, but nearly direct", "valence_top_at": "zone-boundary point k = (−0.5, 0.5, 0.5)", "conduction_bottom_at": "near k = (−0.46, 0.35, 0.58)", "least_direct_gap_eV": 3.77, "least_direct_gap_at": "zone-boundary point k = (−0.5, 0.5, 0.5)", "band_gap_with_spin_orbit_eV": 3.66, "gap_type_with_spin_orbit": "indirect", "least_direct_gap_with_spin_orbit_eV": 3.71}, "ground_state": {"method": "r²SCAN+rVV10", "program": "dft", "energy_above_hull_meV_per_atom": 55, "band_gap_eV": 3.23, "band_gap_with_spin_orbit_eV": 3.13, "magnetic_order": "none"}, "notes_on_the_results": {"notes": ["At their nearest, the two edges' k-points lie 0.14 Å⁻¹ apart.", "The remaining notes are on the crystal's structure and ground state.", "The crystal's relaxation moved far from the starting structure."]}, "run_times": {"this_property": ["HSE06 single point with band energies, 2 runs (10 atoms): 23 s (18 k-points, bands at 2 k-points) and 31 s (3×3×3 k-mesh, bands at 8 k-points) on 16 vCPUs (Intel Xeon).", "HSE06+SOC single point with band energies (10 atoms, 18 k-points, bands at 2 k-points): 2.8 min on 16 vCPUs (Intel Xeon).", "Together these used 59 vCPU-minutes."]}}